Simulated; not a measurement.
{"material": "amorphous SiO₂/largely crystalline HfO₂ with an oxide layer of 50% Hg and 50% Zr", "family": "dipole layers between amorphous silica and largely crystalline hafnia", "design": {"dopant": "Zr", "codopant": "Hg", "share": 50}, "added_cations_1e14_per_cm2": {"Hg": 3.63, "Zr": 3.63}, "method": "Learned potentials made this structure. NEP89 quenched the two films, and PET-MAD relaxed them, and then, with every mass set to 25 u, melted the middle of the stack at 5000 K, held it at 3200 K for 4.5 ps, cooled it to 1400 K in 9 ps and then to 100 K, and relaxed it. r²SCAN at 500 eV (PAW, Γ point, dipole correction) then relaxed it for up to 12 steps, towards 0.12 eV/Å. Atoms tagged 0 stayed where the potentials put them, and those tagged 2 moved as one body. The undoped stacks' and crystalline oxides' values were calculated beforehand in the DFT code, with the same PAW files. A threshold shift is the vacuum step of a blank, which is the same stack with a layer of HfO₂, less this stack's.", "check_against_measurements": "This method missed its check: for six elements, differences between mean shifts were 0.32 V off, where 0.25 was allowed and predicting no change gives 0.44. That supports a large change's direction, and not its size. The other quantities are unchecked. No measured shift was compared for Hg. No measured shift was compared for Zr.", "limits": "There is no silicon channel, gate metal or fixed charge, and the layer was put at the interface by hand. The potentials have no explicit long-range electrostatics. PET-MAD's energies favour large dipoles more than r²SCAN's do, so it probably exaggerates differences between layers. The slab's free faces can set its gap. The melt's height is fixed by an assumed volume for each oxide, which the added thickness mostly repeats.", "note": "This is one small glass. Its step scatters from glass to glass by 0.6 to 1.2 V, depending on the layer, so only the mean of many is a prediction. A state's shares are as the DFT code divides it among the atoms, and another division would give other shares.", "zero_of_the_shifts": "The blank only adds HfO₂ to HfO₂, which should shift nothing, yet its vacuum step lies 0.26 ± 0.05 V from that of the stack with no layer, for an unknown cause. So the zero of these shifts is unsure by about that much, and those from the blank were mostly more negative than the measured ones.", "r2SCAN": {"vacuum_step_hafnia_less_silica_eV": -1.206, "slab_gap_eV": 2.681, "highest_filled_state_shares": {"Si": 0.01, "O": 0.77, "Hf": 0.02, "Hg": 0.18, "Zr": 0.02}, "lowest_empty_state_shares": {"Si": 0.01, "O": 0.46, "Hf": 0.02, "Hg": 0.47, "Zr": 0.04}, "threshold_shift_V": -0.66, "largest_force_left_eV_per_angstrom": 0.721, "dopants": {"Hg": {"effective_coordination_number": 2.6, "oxygen_bond_angstrom": 2.086, "share_of_its_oxygens_on_Si": 0.36, "share_of_its_oxygens_on_Hf": 0.55}, "Zr": {"effective_coordination_number": 5.47, "oxygen_bond_angstrom": 2.09, "share_of_its_oxygens_on_Si": 0.33, "share_of_its_oxygens_on_Hf": 0.67}}, "Si_O_Si_bridges": 42, "oxygens_on_one_Si": 12, "O_O_bonds": 0}, "structure_from_the_learned_potentials": {"cell_angstrom": [10.5, 10.5, 29.0], "elements": "Si O O O O Si O Si O O O O O O O O Si O O O O Si Si O Si Si Si Si O O O O O O O O O Si O O O Si Si O O O Si O Si Si Si Si O O Si O O O O O O O Si Si O O Si Si O Si O O O O O O O Hf O O O O O O Hf Hf Hf Hf Hf Hf Hf O O Hf Hf Hf Hf Hf Hf Hf Hf Hf Hf O O O O O Hf O O O Hf O O Hf O O O O O O O O O O O O O Hf O O Hf O O O O O Hf O O O O O O O O Hg O O Hg Zr Hg O Zr Hg O Zr O O O O Zr O", "tags": "00000110011001011111111110001000100000011011111001110100100101001111111022111212111212111222212111111221221221112122111222122212221122221112211211111111111111111111", "positions_angstrom": [[9.438, 1.567, 7.264], [3.667, 6.087, 7.424], [10.252, 8.343, 5.644], [7.912, 2.169, 7.417], [0.241, 3.894, 8.545], [5.042, 1.832, 15.147], [0.029, 5.643, 13.018], [0.986, 3.529, 7.172], [6.335, 0.138, 7.179], [6.671, 5.957, 11.706], [5.59, 0.396, 11.223], [3.45, 8.221, 8.947], [4.907, 9.695, 5.287], [1.482, 2.055, 10.423], [9.073, 8.654, 8.143], [1.133, 5.77, 10.393], [9.407, 9.38, 11.765], [6.691, 2.766, 11.588], [9.66, 8.172, 10.686], [5.877, 1.742, 13.778], [5.521, 9.36, 13.454], [6.193, 6.986, 10.583], [9.35, 1.685, 14.742], [9.09, 5.183, 16.109], [10.384, 5.087, 9.558], [6.342, 1.71, 7.534], [2.511, 9.424, 8.357], [1.383, 8.343, 5.847], [6.838, 10.202, 15.517], [2.467, 2.821, 7.294], [5.47, 8.047, 7.227], [5.261, 2.635, 6.718], [1.769, 0.511, 19.55], [9.355, 0.16, 6.484], [1.267, 4.969, 6.498], [10.402, 2.577, 6.408], [9.43, 6.233, 8.884], [3.481, 10.419, 5.699], [10.253, 1.352, 8.658], [1.692, 10.191, 9.484], [5.195, 6.383, 9.443], [2.72, 5.62, 6.177], [2.585, 2.487, 11.536], [9.888, 4.261, 10.911], [5.956, 1.924, 9.116], [5.501, 8.309, 11.207], [0.727, 4.892, 11.77], [7.583, 8.795, 5.898], [6.082, 9.27, 6.363], [5.578, 1.934, 10.703], [6.14, 9.581, 11.982], [8.905, 7.669, 9.369], [2.229, 6.995, 5.413], [8.443, 1.794, 13.4], [9.071, 9.065, 6.555], [2.196, 9.582, 5.128], [2.561, 1.424, 12.716], [1.453, 8.596, 7.453], [3.56, 4.339, 5.511], [7.353, 7.59, 9.638], [3.37, 10.364, 7.339], [10.111, 0.194, 11.075], [4.518, 7.212, 8.236], [3.714, 2.834, 6.197], [7.172, 3.991, 14.098], [5.152, 8.203, 15.848], [7.068, 2.657, 13.18], [5.435, 9.566, 15.054], [1.999, 3.934, 12.084], [0.592, 0.81, 9.938], [4.085, 2.585, 10.89], [3.457, 1.497, 5.268], [0.224, 9.85, 21.845], [3.728, 2.076, 22.053], [9.087, 5.874, 19.537], [7.167, 3.486, 18.193], [3.868, 3.392, 18.306], [7.227, 0.604, 23.434], [5.558, 3.418, 20.22], [7.223, 9.849, 21.847], [1.481, 7.637, 16.169], [5.393, 8.614, 20.231], [2.033, 3.386, 20.22], [5.475, 7.01, 23.865], [7.252, 4.861, 19.643], [3.726, 0.602, 23.432], [6.973, 9.706, 19.735], [8.226, 9.952, 16.829], [2.07, 7.291, 18.056], [1.975, 8.441, 22.33], [8.976, 3.194, 22.349], [8.974, 4.568, 23.819], [1.976, 1.754, 23.869], [9.259, 6.681, 17.561], [5.475, 8.44, 22.329], [0.254, 9.565, 19.703], [2.234, 2.148, 18.464], [7.252, 4.21, 16.205], [3.712, 9.907, 19.626], [3.812, 4.873, 19.662], [5.567, 2.068, 18.559], [7.224, 5.86, 23.444], [3.724, 5.861, 23.443], [5.464, 0.623, 20.033], [8.974, 7.009, 23.865], [5.474, 9.815, 23.796], [9.536, 0.159, 15.3], [1.973, 4.568, 23.818], [5.476, 3.192, 22.35], [5.897, 2.429, 16.382], [0.154, 8.012, 18.495], [3.872, 0.894, 18.171], [0.225, 5.86, 23.442], [2.026, 5.926, 19.787], [3.723, 4.6, 21.864], [0.226, 0.604, 23.433], [1.635, 2.146, 16.585], [7.194, 0.661, 18.245], [0.357, 3.262, 18.314], [0.224, 4.602, 21.863], [5.475, 4.568, 23.818], [7.226, 4.602, 21.863], [2.044, 8.595, 20.188], [0.225, 2.079, 22.054], [8.978, 9.813, 23.797], [1.974, 7.01, 23.863], [8.819, 2.609, 15.989], [3.725, 7.324, 22.048], [0.224, 7.323, 22.046], [8.975, 8.439, 22.33], [7.15, 8.55, 18.015], [7.309, 5.958, 17.704], [1.977, 3.192, 22.349], [8.976, 1.752, 23.871], [7.225, 7.323, 22.047], [7.227, 2.078, 22.055], [8.965, 3.449, 20.274], [5.545, 5.953, 19.568], [0.359, 4.762, 19.684], [5.478, 1.753, 23.872], [1.976, 9.815, 23.798], [0.524, 5.615, 17.721], [1.735, 10.1, 14.946], [3.72, 9.849, 21.845], [3.731, 8.522, 18.166], [3.667, 6.001, 17.839], [7.784, 9.579, 11.947], [3.668, 5.084, 15.427], [9.792, 0.072, 18.181], [8.869, 8.974, 20.284], [9.187, 1.791, 19.124], [0.295, 3.876, 16.255], [8.516, 5.786, 12.535], [3.744, 2.732, 14.915], [5.454, 7.063, 17.504], [3.132, 7.142, 13.306], [4.386, 0.326, 15.333], [0.333, 8.806, 14.999], [1.689, 4.694, 15.285], [5.602, 5.47, 16.048], [9.178, 8.233, 16.214], [10.105, 8.882, 13.115], [2.132, 1.472, 14.669], [0.283, 2.387, 14.415]]}, "structure_after_r2SCAN": {"cell_angstrom": [10.5, 10.5, 29.0], "elements": "Si O O O O Si O Si O O O O O O O O Si O O O O Si Si O Si Si Si Si O O O O O O O O O Si O O O Si Si O O O Si O Si Si Si Si O O Si O O O O O O O Si Si O O Si Si O Si O O O O O O O Hf O O O O O O Hf Hf Hf Hf Hf Hf Hf O O Hf Hf Hf Hf Hf Hf Hf Hf Hf Hf O O O O O Hf O O O Hf O O Hf O O O O O O O O O O O O O Hf O O Hf O O O O O Hf O O O O O O O O Hg O O Hg Zr Hg O Zr Hg O Zr O O O O Zr O", "tags": "00000110011001011111111110001000100000011011111001110100100101001111111022111212111212111222212111111221221221112122111222122212221122221112211211111111111111111111", "positions_angstrom": [[9.438, 1.567, 7.264], [3.667, 6.087, 7.424], [10.252, 8.343, 5.644], [7.912, 2.169, 7.417], [0.241, 3.894, 8.545], [4.989, 2.291, 15.065], [0.015, 5.789, 12.977], [0.986, 3.529, 7.172], [6.335, 0.138, 7.179], [6.603, 6.305, 11.889], [5.628, 0.707, 11.24], [3.45, 8.221, 8.947], [4.907, 9.695, 5.287], [1.512, 2.144, 10.396], [9.073, 8.654, 8.143], [1.127, 5.799, 10.366], [9.388, 9.516, 11.654], [6.634, 3.146, 11.488], [9.689, 8.247, 10.678], [5.811, 2.196, 13.702], [5.564, 9.674, 13.34], [6.151, 7.16, 10.599], [9.291, 2.23, 14.644], [9.071, 5.704, 16.078], [10.382, 5.09, 9.535], [6.342, 1.71, 7.534], [2.511, 9.424, 8.357], [1.383, 8.343, 5.847], [6.853, 10.707, 15.372], [2.467, 2.821, 7.294], [5.47, 8.047, 7.227], [5.261, 2.635, 6.718], [1.686, 1.097, 19.485], [9.355, 0.16, 6.484], [1.267, 4.969, 6.498], [10.402, 2.577, 6.408], [9.43, 6.233, 8.884], [3.481, 10.419, 5.699], [10.253, 1.352, 8.658], [1.729, 10.231, 9.497], [5.21, 6.447, 9.49], [2.72, 5.62, 6.177], [2.595, 2.653, 11.48], [9.864, 4.322, 10.924], [5.957, 2.038, 9.09], [5.486, 8.567, 11.078], [0.682, 4.977, 11.743], [7.583, 8.795, 5.898], [6.082, 9.27, 6.363], [5.572, 2.207, 10.638], [6.154, 9.828, 11.836], [8.931, 7.679, 9.365], [2.229, 6.995, 5.413], [8.374, 2.256, 13.325], [9.071, 9.065, 6.555], [2.196, 9.582, 5.128], [2.632, 1.607, 12.694], [1.453, 8.596, 7.453], [3.56, 4.339, 5.511], [7.396, 7.61, 9.705], [3.37, 10.364, 7.339], [10.17, 0.31, 11.077], [4.518, 7.212, 8.236], [3.714, 2.834, 6.197], [7.101, 4.409, 14.045], [5.108, 8.69, 15.685], [6.993, 3.094, 13.074], [5.486, 10.071, 14.873], [1.956, 4.044, 12.124], [0.651, 0.877, 9.903], [4.077, 2.833, 10.839], [3.457, 1.497, 5.268], [0.134, 10.471, 21.771], [3.639, 2.698, 21.979], [9.062, 6.455, 19.463], [7.104, 4.081, 18.111], [3.776, 3.969, 18.213], [7.137, 1.225, 23.36], [5.474, 4.048, 20.125], [7.133, 10.471, 21.772], [1.238, 8.193, 16.134], [5.292, 9.222, 20.148], [1.961, 3.966, 20.116], [5.385, 7.632, 23.79], [7.212, 5.455, 19.584], [3.637, 1.224, 23.358], [6.862, 10.329, 19.696], [8.103, 10.529, 16.819], [1.992, 7.872, 18.29], [1.886, 9.062, 22.255], [8.886, 3.816, 22.275], [8.884, 5.19, 23.744], [1.887, 2.375, 23.795], [9.267, 7.205, 17.509], [5.386, 9.062, 22.255], [0.133, 10.19, 19.628], [2.148, 2.707, 18.376], [7.241, 4.712, 16.108], [3.628, 10.53, 19.555], [3.742, 5.414, 19.615], [5.472, 2.675, 18.484], [7.135, 6.482, 23.37], [3.635, 6.482, 23.369], [5.362, 1.252, 19.96], [8.885, 7.631, 23.79], [5.384, 10.436, 23.722], [9.474, 0.704, 15.248], [1.884, 5.19, 23.744], [5.387, 3.814, 22.276], [5.823, 2.925, 16.297], [0.081, 8.612, 18.415], [3.795, 1.469, 18.076], [0.135, 6.481, 23.368], [1.96, 6.51, 19.843], [3.634, 5.222, 21.79], [0.136, 1.225, 23.358], [1.563, 2.684, 16.484], [7.145, 1.28, 18.202], [0.26, 3.816, 18.212], [0.135, 5.223, 21.788], [5.385, 5.19, 23.744], [7.136, 5.224, 21.789], [1.953, 9.174, 20.069], [0.136, 2.7, 21.98], [8.888, 10.434, 23.723], [1.884, 7.631, 23.788], [8.78, 3.132, 15.905], [3.636, 7.946, 21.973], [0.135, 7.945, 21.972], [8.886, 9.061, 22.255], [6.903, 9.216, 17.923], [7.302, 6.613, 17.676], [1.888, 3.814, 22.275], [8.887, 2.374, 23.797], [7.135, 7.945, 21.972], [7.138, 2.7, 21.981], [8.894, 4.058, 20.187], [5.474, 6.551, 19.452], [0.29, 5.292, 19.643], [5.389, 2.374, 23.797], [1.887, 10.437, 23.723], [0.556, 6.18, 17.708], [1.664, 10.515, 14.835], [3.631, 10.47, 21.77], [3.642, 9.107, 18.084], [3.554, 6.596, 17.807], [7.785, 9.764, 11.819], [3.712, 5.425, 15.541], [9.721, 0.658, 18.079], [8.765, 9.584, 20.174], [9.086, 2.392, 19.022], [0.282, 4.433, 16.164], [8.53, 6.08, 12.465], [3.669, 3.167, 14.841], [5.442, 7.604, 17.586], [3.054, 8.451, 15.299], [4.382, 0.754, 15.225], [0.027, 9.451, 14.938], [1.739, 5.253, 15.244], [5.579, 5.959, 16.11], [9.032, 8.804, 16.247], [9.978, 9.093, 13.106], [2.067, 1.936, 14.563], [0.244, 2.869, 14.304]]}, "run_times": ["melt and quench of 2 cells with the learned potential PET-MAD, 64 runs (164 atoms): 2,432 to 6,068 s each on 4 vCPUs (AMD EPYC, Intel Xeon).", "r²SCAN relaxation, 117 runs (164 atoms): 139 to 2,108 s each on 16 vCPUs (AMD EPYC, Intel Xeon).", "HSE06 single point, 2 runs (164 atoms): 415 to 482 s each on 16 vCPUs (AMD EPYC)."]}